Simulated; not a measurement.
{"formula": "Na2ZnV2O7", "space_group": "P-42_1m", "property": "Seebeck coefficient against doping and temperature", "of": {"carriers": "electrons"}, "method": {"name": "Boltzmann equation at a constant relaxation time, on HSE06's bands with spin–orbit coupling, as our own script fitted them to its levels and r²SCAN's", "program": "The DFT code and BoltzTraP2 26.3.1", "known_error": "In our only tests with gaps over 1 eV in r²SCAN, on three oxides and TiCoSb, whose gaps reach 2.2 eV, it fell short of all 14 measured coefficients, typically by a third. Our checks add no k-points between the lines that a note describes, so a value can occasionally be off by several times what they show, above all where many bands cross near an edge, as in a supercell."}, "notes": ["Each mass is that of one parabolic band with as many electrons and the same conductivity or Seebeck coefficient.", "The values without an axis are for grains of all orientations side by side.", "While one sign of carrier conducts, the coefficient depends on how the relaxation time changes with energy, and not on its length. The second set of values has scattering in proportion to the density of states, which in doped crystals missed measurements by more, nearly always falling short, and sometimes had the wrong sign.", "Doping only moves the Fermi level in the static crystal's bands, which is crude at 10²¹ per cm³. Phonon drag and polarons are left out, and whether the crystal can be so doped or so heated isn't calculated.", "The remaining notes are on the crystal's structure and ground state.", "In a chromate or an alkali metal's vanadate, the gap in r²SCAN can be too wide, as four were by 15 to 23% in our tests."], "caution": "Some of these results are doubtful; see the notes after them.", "values": {"net_doping_per_cm3": [1e+18, 1e+19, 1e+20, 1e+21], "seebeck_coefficient_microvolt_per_K": {"300 K": [-816, -617, -418, -215], "600 K": [-830, -632, -433, -230], "900 K": [-843, -645, -446, -244]}, "seebeck_coefficient_with_scattering_by_density_of_states_microvolt_per_K": {"300 K": [-837, -638, -439, -238], "600 K": [-862, -663, -464, -263], "900 K": [-878, -680, -481, -281]}, "seebeck_coefficient_by_axis_microvolt_per_K": {"a": {"300 K": [-811, -613, -414, -210], "600 K": [-827, -628, -429, -226], "900 K": [-842, -644, -445, -244]}, "c": {"300 K": [null, null, -432, -230], "600 K": [-838, -640, -441, -237], "900 K": [-845, -647, -448, -246]}}, "conductivity_over_relaxation_time_1e18_per_ohm_m_s": {"300 K": [0.0017, 0.017, 0.17, 1.7], "600 K": [0.0013, 0.013, 0.13, 1.3], "900 K": [0.001, 0.01, 0.1, 0.98]}, "conductivity_over_relaxation_time_by_axis_1e18_per_ohm_m_s": {"a": {"300 K": [0.0019, 0.019, 0.19, 1.9], "600 K": [0.0014, 0.014, 0.14, 1.4], "900 K": [0.0011, 0.011, 0.11, 1.0]}, "c": {"300 K": [null, null, 0.14, 1.3], "600 K": [0.0011, 0.011, 0.11, 1.1], "900 K": [0.0009, 0.009, 0.09, 0.87]}}, "fermi_level_above_the_conduction_band_bottom_eV": {"300 K": [-0.2, -0.14, -0.08, -0.02], "600 K": [-0.43, -0.31, -0.19, -0.07], "900 K": [-0.67, -0.5, -0.32, -0.13]}, "conductivity_mass_in_electron_masses": {"300 K": [16, 16, 16, 16], "600 K": [21, 21, 21, 22], "900 K": [27, 27, 27, 29]}, "seebeck_mass_in_electron_masses": {"300 K": [12, 12, 12, 11], "600 K": [6.8, 6.8, 6.7, 6.2], "900 K": [5.0, 5.0, 5.0, 4.7]}, "highest_power_factor_over_relaxation_time_1e10_W_per_m_K2_s": {"300 K": 7.9, "600 K": 6.7, "900 K": 5.9}, "doping_at_that_power_factor_per_cm3": {"300 K": 1e+21, "600 K": 1e+21, "900 K": 1e+21}, "seebeck_coefficient_at_that_power_factor_microvolt_per_K": {"300 K": -215, "600 K": -230, "900 K": -244}, "gap_of_these_bands_eV": 4.9}, "structure": {"cell": {"a": 8.248, "c": 5.062}, "sites": [["Na", "4e", 0.1639, 0.6639, 0.4915], ["Zn", "2a", 0, 0, 0], ["V", "4e", 0.3548, 0.8548, 0.0776], ["O", "2c", 0, 0.5, 0.7975], ["O", "4e", 0.3526, 0.8526, 0.7527], ["O", "8f", 0.0954, 0.171, 0.7924]], "relaxed_in": "r²SCAN", "starting_structure": "a calculated one from the Materials Project"}, "ground_state": {"method": "r²SCAN", "program": "dft", "energy_above_hull_meV_per_atom": 12, "magnetic_order": "none"}, "notes_on_the_results": {"notes": ["The electrons are so heavy that they may hop rather than move in bands, which the calculation assumes.", "The bands are r²SCAN's, corrected by a fit to HSE06's own levels at 36 k-points. Near the edges the fit misses a point that is left out of it by about 5 meV, on average.", "The bands have a gap of 4.90 eV, against a gap of 3.58 eV in r²SCAN with spin–orbit coupling.", "Within 0.3 eV of their bottom, the conduction bands have minima at R (one valley), at R (2 valleys, 0.01 eV higher), at Γ (one valley, 0.21 eV higher), at Z (one valley, 0.23 eV higher) and further off at other points. Valleys with a barrier of under 15 meV between them count as one. Where two bands cross, the interpolation can make the crossing look like a valley.", "The sums count the calculated bands' states within 1.2 eV of the band edges, with BoltzTraP2's limit on the Fermi function's argument (fd._FD_XMAX) set to 60. For the second set, our script finds the mean squared velocity at each energy in bins of 0.005 meV, on up to eight randomly shifted k-meshes.", "BoltzTraP2 interpolated the bands from 160 k-points that symmetry leaves distinct, and misses further points near the edges by about 1 meV. The crystal's lattice planes lie up to 8.2 Å apart, so each k-point near a band edge was put on a line of 16 across the zone, at right angles to those planes. As a check, the sums were repeated with lines of half as many, with other random shifts. That changes the given tables of Seebeck coefficients and conductivities by 5% or less, with a coefficient's size taken as at least 86 μV/K and at most 500. Any that it changes by over 5%, or doesn't give, is null, as is an axis's coefficient wherever its conductivity is. So is any mass or power factor that rests on one, or itself changes by over 10%, or whose best doping isn't settled.", "The highest power factor is sought among the dopings of 10¹⁷ to 10²¹ per cm³ that give the coefficient the carriers' own sign, and leave the Fermi level within 0.5 eV of the gap. At 300, 600 and 900 K it is still rising at one of those limits."]}, "run_times": {"this_property": ["r²SCAN+SOC single point with band energies, 4 runs (24 atoms, 24 k-points): from 19 s (bands at 6 k-points) to 52 s (bands at 33 k-points) on 16 vCPUs, summing to 2.0 min.", "Gaussian-process model of a hybrid's correction to the bands, 3 runs: 1 to 2 s each on 4 vCPUs (Intel Xeon), summing to 5 s.", "HSE06+SOC single point with band energies, 4 runs (24 atoms, 12 k-points, light settings): from 65 s (bands at 6 k-points) to 2.5 min (bands at 9 k-points) on 32 vCPUs (AMD EPYC), summing to 7.1 min.", "r²SCAN+SOC single point with band energies, 2 runs (24 atoms, 24 k-points): 95 s (bands at 65 k-points) and 98 s (bands at 64 k-points) on 16 vCPUs (Intel Xeon).", "BoltzTraP2, band interpolation and Boltzmann transport, 2 runs (24 atoms, 46 bands): 46 s (76 irreducible k-points) and 52 s (160 irreducible k-points) on 4 vCPUs (AMD EPYC).", "BoltzTraP2, band interpolation and search for valleys (24 atoms, 46 bands, 37 irreducible k-points): 4 s on 4 vCPUs (AMD EPYC).", "Together these used 5.3 vCPU-hours."]}}